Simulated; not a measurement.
{"formula": "Mn3Al", "space_group": "Pmmm", "property": "magnetocrystalline anisotropy and orbital moments", "method": {"name": "r²SCAN with spin–orbit coupling, in the projected form, by second variation, summed by tetrahedra, without the spins' canting", "program": "dft", "known_error": "On 20 ferromagnetic metals in our tests, given their measured structures and orders, it had the measured easy direction for 16 and the anisotropy constant within a factor of two for 10, but another order can reverse its sign. r²SCAN has no unique form for spins that can tilt. On 60 random magnets with small cells, in the DFT code but with smearing, older PAW data and coarser k-meshes, the spin–orbit part in its multicollinear form, which we trust less, differed from the projected form's by a median of 21%, and had the other sign for 6."}, "notes": ["The anisotropy is for 0 K, and includes the dipolar energy. We haven't tested the orbital moments against measurements.", "The remaining notes are on the crystal's structure and ground state.", "r²SCAN can give a metal moments that are too large, or that the real one lacks, and can choose the wrong order.", "r²SCAN's large moments on Mn made several metals' volumes over 5% too large in our tests."], "caution": "The crystal's structure or ground state is in some doubt; see the notes after the results.", "structure": {"cell": {"a": 3.004, "b": 3.228, "c": 5.736}, "sites": [["Mn", "1a", 0, 0, 0], ["Mn", "2t", 0.5, 0.5, 0.2425], ["Al", "1c", 0, 0, 0.5]], "relaxed_in": "r²SCAN", "starting_structure": "a calculated one from the Alexandria database"}, "values": {"anisotropy_constant_MJ_per_m3": 0.044, "anisotropy_energy_meV_per_magnetic_atom": 0.0051, "easy_axis": "c", "hard_axis": "a", "direction_is_clear_of_the_k_point_error": true, "orbital_moments_μB": {"spins along c": {"Mn1": 0.007, "Mn2": 0.011}, "spins along b": {"Mn1": 0.004, "Mn2": 0.01}}}, "ground_state": {"method": "r²SCAN", "program": "dft", "energy_above_hull_meV_per_atom": 43, "magnetic_order": "antiferromagnetic"}, "notes_on_the_results": {"notes": ["In the calculated order, spins are opposed in half of the Mn1–Mn2 pairs at 2.61 Å and in none of the Mn2–Mn2 pairs at 2.78 Å. An element's sites are numbered as they come in the structure. The real crystal's pattern can be another.", "Spin–orbit coupling is added to the collinear state by second variation. In r²SCAN the spin moments within atomic spheres are Mn1 ±3.39, Mn2 ±3.35 μB.", "The easiest direction is c. Spins along b cost 0.0051 meV per magnetic atom more, and along a, the hardest, 0.1063. The barrier between the first two is K = 0.044 MJ/m³, to within about 0.011 from the k-points and how they are summed.", "In meV per magnetic atom, the energy along b less that along c is made of +0.0339 from spin–orbit coupling in second variation with smearing, −0.0026 from removing the smearing and −0.0263 from the dipolar fields between the atoms (without a sample's shape). Half the change in each element's spin–orbit energy is Mn +0.0360, Al −0.0018. That splits what two elements cause together equally between them, and would add up to the first part if second order were exact.", "Orbital moments are means over a site's atoms, projected on orthogonalised (Löwdin) atomic orbitals, in second variation, and positive where parallel to the atom's spin.", "The dipolar part is summed over the spin density of the run without spin–orbit coupling. It leaves out each atom's field on itself, taking an atom to be all the points that lie nearest to it. With touching spheres as the atoms, it would be −0.0219 meV per magnetic atom, in place of −0.0263.", "In its projected form, r²SCAN sees the spin density only along the direction that is being tested, so a tilt of the spins away from that direction has no exchange field. Symmetry lets the spins cant when they lie along some of these directions. The projected form leaves out the energy of that canting, which can exceed the whole anisotropy, and reverse its sign.", "The finest k-mesh has 3,072 points. The directions' energies are summed on it by tetrahedra, which have no smearing but converge more slowly with the k-mesh. The density, the spin and orbital moments and the elements' shares have a Gaussian smearing of 0.1 eV. The PAW data and the cutoff, of 528 eV, are the defaults of the DFT code.", "The remaining notes are on the crystal's structure and ground state.", "The crystal lies 43 meV per atom above another structure of this formula, one from our own calculations in space group I4/mmm.", "In its magnetic order, a distortion shifts atoms by up to 0.09 Å, which is averaged out in the structure that is given."]}, "run_times": {"this_property": ["r²SCAN single point (8 atoms, 384 k-points, spin-polarised): 16 s on 4 vCPUs (Intel Xeon).", "NumPy and SciPy, dipolar sum over the spin density: 2 s on 4 vCPUs (Intel Xeon).", "r²SCAN single point with force-theorem magnetic anisotropy, continued from the converged state (8 atoms, 384 k-points, 3,072-point k-mesh for the non-self-consistent bands, spin-polarised): 4.2 min on 4 vCPUs (Intel Xeon).", "Together these used 18 vCPU-minutes."]}}